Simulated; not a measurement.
{"formula": "AuCrGeSe3", "space_group": "Cmcm", "property": "magnetic ground state among collinear orders", "method": {"name": "r²SCAN", "program": "dft", "known_error": "On insulators without a U in our tests, it told rightly whether a magnet has a net moment or is an antiferromagnet in 124 of 135, missed measured ordered moments by 0.4 μB on average, and gave an order to 9 of 22 that really have none. Its competing phases and elements may have used one too. Put on one zero, their energies agreed within 0.13 meV per atom in nine of ten, but about one magnetic run in fifty ended in another state."}, "notes": ["The moments are spins alone, and a site's is that within a sphere whose radius is about 0.4 of its atom's shortest bond.", "A label such as Se2 counts that element's sites, in the structure's order.", "The values with spin–orbit coupling rest on a further run, with no atom moved and the spins started along c. All the others leave it out."], "caution": "Some of these results are doubtful; see the notes after them.", "structure": {"cell": {"a": 3.75, "b": 13.601, "c": 10.141}, "sites": [["Au", "4c", 0, 0.3287, 0.25], ["Cr", "4a", 0, 0, 0], ["Ge", "4c", 0, 0.6811, 0.25], ["Se", "4c", 0, 0.0467, 0.25], ["Se", "8f", 0, 0.3736, 0.0152]], "relaxed_in": "r²SCAN", "starting_structure": "a calculated one from the Open Quantum Materials Database"}, "values": {"magnetic_order": "antiferromagnetic", "kind_of_order_is_decided_in_this_method": true, "net_moment_μB_per_formula_unit": 0.0, "site_moments_μB": {"Cr": [2.93, -2.93], "Se2": [0.07, -0.07]}, "with_spin_orbit": {"sizes_of_spin_moments_μB": {"Cr": 2.93}}, "without_it_on_the_same_k_points": {"sizes_of_spin_moments_μB": {"Cr": 2.93}}, "list_of_orders": [{"order": "the ground state's order (spins opposed in none of the Cr–Cr pairs at 3.75 Å, all at 5.07 Å and all at 7.05 Å)", "energy_meV_per_magnetic_atom": -2.8}, {"order": "spins opposed in none of the Cr–Cr pairs at 3.75 Å, all at 5.07 Å and none at 7.05 Å", "energy_meV_per_magnetic_atom": -1.7}, {"order": "spins opposed in none of the Cr–Cr pairs at 3.75 Å, none at 5.07 Å and all at 7.05 Å", "energy_meV_per_magnetic_atom": -1.3}, {"order": "spins opposed in none of the Cr–Cr pairs at 3.75 Å, half at 5.07 Å and all at 7.05 Å", "energy_meV_per_magnetic_atom": -0.9}, {"order": "parallel spins", "energy_meV_per_magnetic_atom": 0}]}, "ground_state": {"method": "r²SCAN", "program": "dft", "energy_above_hull_meV_per_atom": 81}, "notes_on_the_results": {"notes": ["By their coarse meshes of k-points, the list's energies can be several meV off.", "Spins are parallel out to 3.75 Å, and opposed in all of the Cr–Cr pairs at 5.07 Å and in all at 6.31 Å. The spins form alternating (011) layers, 4.1 Å apart. The pairs that Se bridges at over 140° are Cr–Se–Cr at 5.07 Å (152°), all opposed.", "This is the lowest state found from 11 collinear starts. The list's distances and energies, per Cr, are from rougher runs with fewer k-points, on the structure relaxed from parallel spins. With the full k-points, and relaxed only where that promised a gain, this state lies 3.8 meV per Cr below parallel spins. Relaxing this order promised next to no gain, so its structure is the one to which the parallel start relaxed. The list leaves out further states, from +5.3 up. In the list, the states at −1.3 and 0 are metals.", "Without a U, the gap in r²SCAN of a compound with moments on an open d shell can be several times too narrow."]}}